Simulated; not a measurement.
{"property": "core-level binding energies and their shifts (XPS)", "molecule": "BuPO3H2", "molecule_name": "butylphosphonic acid", "structure_from": "One conformer of a single free molecule, which r²SCAN+rVV10 in our DFT code relaxed from the learned potential OrbMol's. Some such vapours are largely dimers, and some of these compounds may never have been made.", "series": ["Core levels of butyl compounds, BuX, as free molecules, changing the head group X"], "definition": "A binding energy is the energy that takes one electron out of that atom's core shell, with the other electrons relaxed and the nuclei held, as in the main line of an X-ray photoelectron spectrum (XPS). It counts from the vacuum level. A shift is this line less the other, so that a positive one is a higher binding energy. Its initial-state part is the change in the depth of the shell's Kohn–Sham level without a hole, and its final-state part is the rest, which is negative where the hole is better screened. Satellites, multiplets and vibrations are left out.", "method": "Plane-wave PAW DFT in VASP 6.6.1, in r²SCAN, HSE06, RPBE and PBEsol, all on that one structure, with a cutoff of 450 eV, real-space projectors, Gaussian smearing of 0.05 eV and a cube 19 Å wide, with the Coulomb kernel cut off. The PAW files are C, P_GW, O and H. Each energy is the difference of two self-consistent total energies, with and without the hole (ΔSCF). The hole is spherical and has no spin, and the rest of the core is frozen. The runs have no spin. The electron leaves the molecule. With a hole the bands' fillings are held, with few or no empty bands, so VASP's warnings of too few bands and of their order are expected. The energy is minimised until a step gains under 3 meV, or for at most 40 steps (twice, if those still gain over 30), in PBEsol from the ground state's orbitals, and then in each other functional from the last one's. That aims at the state which grows out of the ground state, though where the hole pulls an empty level down, electrons can drift into it. Charges are Bader's, from critic2, and count the hole's own. They're only a rough guide to a shift, since a hole makes its atom's basin swell, and the border between two atoms of one element moves easily.", "scale": "The calculation gives only differences, so each functional is made to match one measured line of each element, which no shift depends on: C 1s at 290.84 eV in CH4 gas (as given by Wang and Chong, 2025); P 2p3/2 at 137.04 eV in PH3 gas (our estimate from the 136.87 eV of Perry et al., 1974, on a later calibration); O 1s at 539.9 eV in H2O gas (as given by Ozaki et al., 2016).", "known_errors": "Our lab check was on free molecules. r²SCAN missed 90 measured shifts between two gases or two atoms of one by 0.14 eV on average, or 7% of their mean size (HSE06 by 0.16 eV, RPBE by 0.21 eV and PBEsol by 0.17 eV), and by 0.8 at most, and had the right sign in 86 of the 86 of 0.2 eV or more. That met our own marks. On the molecules by which we chose the PAW files, r²SCAN's shifts differed on average from those of all-electron PySCF, whose whole core relaxes, by 0.05 eV for C (1%; 10 molecules; 0.03 eV in the final-state part alone), 0.25 eV for P (7%; 6 molecules; 0.10 eV in the final-state part alone) and 0.03 eV for O (2%; 8 molecules; 0.05 eV in the final-state part alone). A line also depends on its structure: bonds 0.02 Å shorter moved one molecule's Hf 4f by 0.22 eV.", "lines": [{"line": "C 1s", "atom": "C1", "which_is": "C bonded to 3 H and C", "atoms_like_it_with_itself": 1, "bond_lengths_ang": {"H": [1.09, 1.09, 1.09], "C": [1.52]}, "binding_energy_eV": {"r²SCAN": 290.63, "HSE06": 290.64, "RPBE": 290.58, "PBEsol": 290.65}, "shifts": [{"from": "free CH4's C bonded to 4 H", "eV": {"r²SCAN": -0.22, "HSE06": -0.2, "RPBE": -0.26, "PBEsol": -0.19}, "initial-state_part_in_r²SCAN_eV": 0.35, "final-state_part_in_r²SCAN_eV": -0.57}], "in_r²SCAN": {"bader_charge_without_and_with_the_hole_e": [0.11, -1.09]}}, {"line": "C 1s", "atom": "C2", "which_is": "C bonded to 2 H and 2 C", "atoms_like_it_with_itself": 1, "bond_lengths_ang": {"H": [1.1, 1.1], "C": [1.52, 1.52]}, "binding_energy_eV": {"r²SCAN": 290.71, "HSE06": 290.74, "RPBE": 290.66, "PBEsol": 290.77}, "shifts": [{"from": "free CH4's C bonded to 4 H", "eV": {"r²SCAN": -0.13, "HSE06": -0.1, "RPBE": -0.18, "PBEsol": -0.07}, "initial-state_part_in_r²SCAN_eV": 0.68, "final-state_part_in_r²SCAN_eV": -0.81}], "in_r²SCAN": {"bader_charge_without_and_with_the_hole_e": [0.07, -1.07]}}, {"line": "C 1s", "atom": "C3", "which_is": "C bonded to 2 H and 2 C", "atoms_like_it_with_itself": 1, "bond_lengths_ang": {"H": [1.09, 1.09], "C": [1.52, 1.53]}, "binding_energy_eV": {"r²SCAN": 290.77, "HSE06": 290.82, "RPBE": 290.71, "PBEsol": 290.82}, "shifts": [{"from": "free CH4's C bonded to 4 H", "eV": {"r²SCAN": -0.07, "HSE06": -0.02, "RPBE": -0.13, "PBEsol": -0.02}, "initial-state_part_in_r²SCAN_eV": 0.82, "final-state_part_in_r²SCAN_eV": -0.89}], "in_r²SCAN": {"bader_charge_without_and_with_the_hole_e": [0.06, -1.05]}}, {"line": "C 1s", "atom": "C4", "which_is": "C bonded to 2 H, C and P", "atoms_like_it_with_itself": 1, "bond_lengths_ang": {"H": [1.09, 1.09], "C": [1.53], "P": [1.79]}, "binding_energy_eV": {"r²SCAN": 290.85, "HSE06": 290.91, "RPBE": 290.78, "PBEsol": 290.91}, "shifts": [{"from": "free CH4's C bonded to 4 H", "eV": {"r²SCAN": 0.01, "HSE06": 0.07, "RPBE": -0.06, "PBEsol": 0.07}, "initial-state_part_in_r²SCAN_eV": 0.99, "final-state_part_in_r²SCAN_eV": -0.98}], "in_r²SCAN": {"bader_charge_without_and_with_the_hole_e": [-0.64, -1.37]}}, {"line": "P 2p3/2", "atom": "P5", "which_is": "P bonded to 3 O and C", "atoms_like_it_with_itself": 1, "bond_lengths_ang": {"O": [1.47, 1.6, 1.6], "C": [1.79]}, "binding_energy_eV": {"r²SCAN": 139.25, "HSE06": 139.37, "RPBE": 138.98, "PBEsol": 139.03}, "shifts": [{"from": "free PH3's P bonded to 3 H", "eV": {"r²SCAN": 2.21, "HSE06": 2.33, "RPBE": 1.94, "PBEsol": 1.99}, "initial-state_part_in_r²SCAN_eV": 2.4, "final-state_part_in_r²SCAN_eV": -0.19}], "in_r²SCAN": {"bader_charge_without_and_with_the_hole_e": [3.45, 2.74]}}, {"line": "O 1s", "atom": "O6", "which_is": "O bonded to P", "atoms_like_it_with_itself": 1, "bond_lengths_ang": {"P": [1.47]}, "binding_energy_eV": {"r²SCAN": 536.72, "HSE06": 536.7, "RPBE": 536.61, "PBEsol": 536.82}, "shifts": [{"from": "free H2O's O bonded to 2 H", "eV": {"r²SCAN": -3.18, "HSE06": -3.2, "RPBE": -3.29, "PBEsol": -3.08}, "initial-state_part_in_r²SCAN_eV": -1.37, "final-state_part_in_r²SCAN_eV": -1.81}], "in_r²SCAN": {"bader_charge_without_and_with_the_hole_e": [-1.48, -0.8]}}, {"line": "O 1s", "atom": "O7", "which_is": "O bonded to H and P", "atoms_like_it_with_itself": 2, "bond_lengths_ang": {"H": [0.96], "P": [1.6]}, "binding_energy_eV": {"r²SCAN": 539.47, "HSE06": 539.46, "RPBE": 539.29, "PBEsol": 539.43}, "shifts": [{"from": "free H2O's O bonded to 2 H", "eV": {"r²SCAN": -0.43, "HSE06": -0.44, "RPBE": -0.61, "PBEsol": -0.47}, "initial-state_part_in_r²SCAN_eV": 0.81, "final-state_part_in_r²SCAN_eV": -1.24}], "in_r²SCAN": {"bader_charge_without_and_with_the_hole_e": [-1.41, -0.85]}}], "agreement_of_the_functionals": {"shifts_whose_sign_they_agree_on": 4, "shifts_whose_sign_they_disagree_on": 0, "other_shifts_within_0.1_eV_of_zero_in_one_or_more": 3, "their_mean_span": "0.17 eV, or 19% of the shifts' mean size"}, "structure": {"about": "In Å. The atoms with lines are numbered.", "atoms": ["C1 0.00 0.00 0.00", "C2 -1.13 -1.02 -0.12", "C3 -2.49 -0.35 -0.29", "C4 -3.62 -1.37 -0.40", "P5 -5.21 -0.61 -0.67", "O6 -5.37 0.26 -1.84", "O7 -5.49 0.14 0.72", "O -6.20 -1.87 -0.65", "H 0.05 0.64 -0.89", "H -0.15 0.65 0.87", "H 0.97 -0.49 0.11", "H -1.14 -1.66 0.76", "H -0.94 -1.67 -0.98", "H -2.68 0.31 0.56", "H -2.49 0.28 -1.18", "H -3.46 -2.05 -1.24", "H -3.69 -1.99 0.50", "H -6.91 -1.75 -1.29", "H -5.87 1.01 0.56"]}, "run_times": ["the ground state of a molecule in VASP, in PBEsol and then RPBE and then r²SCAN and then HSE06 (19 atoms): 367 s on 16 vCPUs (AMD EPYC).", "a core hole of a molecule in VASP, in PBEsol and then RPBE and then r²SCAN and then HSE06, 7 runs (19 atoms): 246 to 483 s each on 16 vCPUs (AMD EPYC, Intel Xeon)."]}